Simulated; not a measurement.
{"material": "amorphous SiO₂/largely crystalline HfO₂ with an oxide layer of 75% Po and 25% In", "family": "dipole layers between amorphous silica and largely crystalline hafnia", "design": {"dopant": "Po", "codopant": "In", "share": 25}, "added_cations_1e14_per_cm2": {"In": 1.81, "Po": 5.44}, "method": "Learned potentials made this structure. NEP89 quenched the two films, and PET-MAD relaxed them, and then, with every mass set to 25 u, melted the middle of the stack at 5000 K, held it at 3200 K for 4.5 ps, cooled it to 1400 K in 9 ps and then to 100 K, and relaxed it. r²SCAN at 500 eV (PAW, Γ point, dipole correction) then relaxed it for up to 12 steps, towards 0.12 eV/Å. Atoms tagged 0 stayed where the potentials put them, and those tagged 2 moved as one body. The undoped stacks' and crystalline oxides' values were calculated beforehand in the DFT code, with the same PAW files. A threshold shift is the vacuum step of a blank, which is the same stack with a layer of HfO₂, less this stack's.", "check_against_measurements": "This method missed its check: for six elements, differences between mean shifts were 0.32 V off, where 0.25 was allowed and predicting no change gives 0.44. That supports a large change's direction, and not its size. The other quantities are unchecked. No measured shift was compared for In. No measured shift was compared for Po.", "limits": "There is no silicon channel, gate metal or fixed charge, and the layer was put at the interface by hand. The potentials have no explicit long-range electrostatics. PET-MAD's energies favour large dipoles more than r²SCAN's do, so it probably exaggerates differences between layers. The slab's free faces can set its gap. The melt's height is fixed by an assumed volume for each oxide, which the added thickness mostly repeats.", "note": "This is one small glass. Its step scatters from glass to glass by 0.6 to 1.2 V, depending on the layer, so only the mean of many is a prediction. A state's shares are as the DFT code divides it among the atoms, and another division would give other shares.", "zero_of_the_shifts": "The blank only adds HfO₂ to HfO₂, which should shift nothing, yet its vacuum step lies 0.26 ± 0.05 V from that of the stack with no layer, for an unknown cause. So the zero of these shifts is unsure by about that much, and those from the blank were mostly more negative than the measured ones.", "threshold_shift_of_all_cells_V": {"mean": -0.716, "standard_error": 0.068, "cells": 125, "mean_from_the_stack_with_no_layer": -0.455}, "r2SCAN": {"vacuum_step_hafnia_less_silica_eV": -0.723, "slab_gap_eV": 3.181, "highest_filled_state_shares": {"Si": 0.0, "O": 0.95, "Hf": 0.04, "Po": 0.01, "In": 0.0}, "lowest_empty_state_shares": {"Si": 0.0, "O": 0.51, "Hf": 0.1, "Po": 0.38, "In": 0.0}, "threshold_shift_V": -0.525, "largest_force_left_eV_per_angstrom": 0.102, "dopants": {"In": {"effective_coordination_number": 4.42, "oxygen_bond_angstrom": 2.088, "share_of_its_oxygens_on_Si": 0.44, "share_of_its_oxygens_on_Hf": 0.33}, "Po": {"effective_coordination_number": 3.86, "oxygen_bond_angstrom": 2.104, "share_of_its_oxygens_on_Si": 0.18, "share_of_its_oxygens_on_Hf": 0.68}}, "Si_O_Si_bridges": 44, "oxygens_on_one_Si": 8, "O_O_bonds": 0}, "structure_from_the_learned_potentials": {"cell_angstrom": [10.5, 10.5, 30.0], "elements": "Si O O O O O O Si O Si O O Si O Si Si O O O O O O O Si O Si Si Si O Si O O Si O Si O O O Si Si O O O O O O Si Si O O O O O O Si Si O O O O O Si Si O O O O Si O Si O Si Hf O O Hf O O Hf Hf Hf O O Hf O O Hf O O O O O O Hf Hf O O Hf O O O O O O O O Hf O O Hf O O Hf Hf O O Hf O O O O O O Hf O Hf O O O Hf O O O Hf Hf Hf Hf O O O O O Hf Hf O Po In O O O O O O O O O In Po O Po O O O Po Po Po O", "tags": "11101010101011101001100101010110001111101001011000011100110100110100000121111222111222112121221211121112111222122122121122212111121221212121222211111111111111111111111", "positions_angstrom": [[10.116, 3.446, 10.191], [3.009, 9.96, 11.382], [8.885, 4.284, 12.801], [4.388, 4.452, 6.356], [2.72, 7.597, 12.147], [7.135, 4.186, 6.289], [1.966, 1.349, 12.829], [8.097, 5.47, 6.664], [6.606, 2.969, 12.018], [2.338, 1.19, 6.1], [6.148, 1.359, 10.078], [5.652, 2.505, 7.733], [5.903, 7.288, 9.855], [7.13, 6.198, 10.257], [10.105, 5.29, 12.351], [0.326, 8.301, 8.725], [8.291, 8.858, 12.158], [5.387, 7.601, 8.333], [7.51, 8.94, 7.267], [6.645, 0.191, 12.325], [5.928, 6.011, 16.297], [2.685, 3.723, 8.068], [7.8, 0.941, 7.857], [1.778, 2.458, 11.65], [9.202, 10.196, 5.711], [5.982, 1.547, 11.693], [0.176, 9.542, 6.043], [4.306, 7.187, 12.29], [9.549, 5.746, 5.963], [3.284, 0.422, 12.66], [9.693, 6.817, 12.135], [5.148, 8.707, 6.072], [6.307, 1.23, 8.505], [0.181, 9.492, 7.657], [1.965, 8.738, 11.245], [4.339, 5.973, 13.361], [9.592, 8.266, 9.81], [4.674, 6.765, 10.755], [7.478, 4.857, 9.376], [5.132, 10.328, 6.328], [0.153, 2.445, 11.409], [1.743, 5.409, 6.128], [5.978, 4.854, 8.57], [2.522, 3.808, 12.007], [0.517, 6.892, 7.935], [2.64, 1.929, 10.29], [3.522, 9.723, 15.574], [0.481, 6.482, 6.361], [0.49, 7.967, 5.575], [2.345, 2.781, 5.642], [3.814, 0.568, 5.782], [6.432, 8.738, 10.38], [1.671, 8.452, 9.67], [0.049, 4.892, 10.83], [2.765, 4.144, 6.498], [6.256, 7.944, 7.003], [8.425, 3.629, 9.995], [10.223, 2.828, 17.376], [8.501, 5.274, 8.24], [4.482, 1.431, 12.291], [6.557, 0.323, 5.665], [7.849, 10.387, 6.596], [6.698, 9.126, 11.936], [0.484, 9.035, 11.894], [1.267, 0.123, 5.47], [0.569, 2.923, 8.998], [5.297, 0.058, 7.954], [2.272, 2.344, 8.813], [1.971, 1.234, 7.684], [5.749, 4.013, 7.179], [7.004, 6.656, 6.384], [9.61, 8.246, 11.45], [9.972, 2.233, 24.094], [6.856, 0.449, 20.783], [1.482, 8.504, 18.488], [1.483, 7.173, 17.088], [10.245, 3.606, 20.045], [3.574, 3.982, 24.521], [2.131, 7.48, 22.999], [4.722, 5.73, 24.087], [0.463, 5.626, 20.412], [7.472, 4.078, 20.944], [1.524, 5.695, 18.762], [9.97, 5.732, 24.103], [5.972, 5.731, 22.502], [6.014, 0.48, 24.468], [1.194, 2.24, 20.276], [4.91, 3.982, 20.247], [8.822, 7.483, 24.53], [2.076, 3.762, 15.457], [8.825, 0.489, 24.529], [2.125, 0.389, 20.878], [8.823, 3.981, 24.524], [4.72, 9.228, 24.093], [0.835, 9.226, 20.204], [0.721, 9.226, 22.518], [8.046, 2.218, 18.876], [8.9, 4.087, 18.529], [0.651, 5.197, 13.594], [0.765, 3.984, 24.467], [6.801, 4.373, 18.597], [2.66, 8.406, 15.92], [6.966, 7.239, 18.436], [3.249, 9.229, 22.705], [9.25, 5.861, 19.395], [4.895, 1.336, 19.236], [3.911, 1.874, 17.551], [8.501, 2.233, 22.705], [0.765, 0.482, 24.467], [7.387, 7.482, 22.996], [3.07, 0.547, 16.392], [3.573, 7.48, 24.52], [9.972, 9.232, 24.104], [3.308, 4.68, 19.008], [8.5, 9.234, 22.718], [3.246, 5.731, 22.704], [6.37, 5.71, 20.183], [0.728, 2.231, 22.512], [5.78, 1.906, 16.641], [9.46, 8.8, 19.948], [0.72, 5.735, 22.516], [3.252, 2.229, 22.711], [6.014, 3.987, 24.468], [6.43, 2.603, 20.083], [3.574, 0.478, 24.524], [7.56, 8.828, 19.527], [2.084, 4.154, 20.849], [0.018, 5.543, 16.528], [7.804, 10.147, 17.997], [7.388, 0.483, 23.001], [7.176, 7.407, 20.963], [8.499, 5.734, 22.714], [6.013, 7.477, 24.463], [9.398, 0.968, 17.83], [7.385, 3.984, 22.996], [6.237, 3.974, 16.549], [4.72, 2.23, 24.1], [0.087, 0.749, 19.426], [5.974, 2.237, 22.517], [5.091, 9.42, 15.947], [0.764, 7.483, 24.477], [5.974, 9.226, 22.51], [2.136, 3.98, 22.995], [2.137, 0.479, 22.997], [1.539, 7.433, 20.924], [4.93, 7.342, 17.47], [2.733, 4.766, 13.76], [7.991, 8.889, 15.432], [8.029, 6.269, 14.279], [5.517, 8.262, 12.715], [4.336, 3.834, 17.433], [8.595, 0.967, 15.714], [6.228, 3.752, 14.573], [10.35, 7.838, 15.746], [2.463, 2.666, 18.766], [0.169, 10.319, 16.742], [6.751, 0.081, 16.187], [8.461, 6.795, 16.114], [8.25, 4.334, 16.523], [4.814, 10.328, 20.752], [3.241, 6.132, 17.147], [3.453, 10.042, 13.98], [4.61, 6.294, 19.321], [0.024, 3.804, 15.472], [6.898, 4.806, 13.045], [9.814, 9.814, 15.026], [5.36, 9.032, 19.409]]}, "structure_after_r2SCAN": {"cell_angstrom": [10.5, 10.5, 30.0], "elements": "Si O O O O O O Si O Si O O Si O Si Si O O O O O O O Si O Si Si Si O Si O O Si O Si O O O Si Si O O O O O O Si Si O O O O O O Si Si O O O O O Si Si O O O O Si O Si O Si Hf O O Hf O O Hf Hf Hf O O Hf O O Hf O O O O O O Hf Hf O O Hf O O O O O O O O Hf O O Hf O O Hf Hf O O Hf O O O O O O Hf O Hf O O O Hf O O O Hf Hf Hf Hf O O O O O Hf Hf O Po In O O O O O O O O O In Po O Po O O O Po Po Po O", "tags": "11101010101011101001100101010110001111101001011000011100110100110100000121111222111222112121221211121112111222122122121122212111121221212121222211111111111111111111111", "positions_angstrom": [[10.108, 3.45, 10.19], [2.99, 9.962, 11.403], [8.929, 4.324, 12.885], [4.388, 4.452, 6.356], [2.74, 7.602, 12.16], [7.135, 4.186, 6.289], [1.938, 1.341, 12.826], [8.097, 5.47, 6.664], [6.56, 3.034, 12.077], [2.338, 1.19, 6.1], [6.17, 1.408, 10.077], [5.652, 2.505, 7.733], [5.911, 7.322, 9.854], [7.124, 6.222, 10.246], [10.105, 5.337, 12.334], [0.326, 8.301, 8.725], [8.301, 8.946, 12.145], [5.387, 7.601, 8.333], [7.51, 8.94, 7.267], [6.612, 0.241, 12.325], [5.97, 6.262, 16.314], [2.685, 3.723, 8.068], [7.8, 0.941, 7.857], [1.747, 2.459, 11.656], [9.202, 10.196, 5.711], [5.975, 1.611, 11.69], [0.176, 9.542, 6.043], [4.33, 7.208, 12.284], [9.549, 5.746, 5.963], [3.286, 0.459, 12.652], [9.529, 6.796, 12.024], [5.148, 8.707, 6.072], [6.307, 1.23, 8.505], [0.181, 9.492, 7.657], [1.96, 8.73, 11.26], [4.379, 5.97, 13.326], [9.585, 8.308, 9.794], [4.68, 6.8, 10.748], [7.472, 4.876, 9.377], [5.132, 10.328, 6.328], [0.124, 2.433, 11.399], [1.743, 5.409, 6.128], [5.978, 4.854, 8.57], [2.462, 3.814, 12.044], [0.517, 6.892, 7.935], [2.618, 1.947, 10.298], [3.598, 9.948, 15.612], [0.481, 6.482, 6.361], [0.49, 7.967, 5.575], [2.345, 2.781, 5.642], [3.814, 0.568, 5.782], [6.437, 8.774, 10.374], [1.665, 8.447, 9.684], [0.061, 4.885, 10.833], [2.765, 4.144, 6.498], [6.256, 7.944, 7.003], [8.415, 3.655, 10.017], [10.237, 3.122, 17.434], [8.501, 5.274, 8.24], [4.454, 1.482, 12.237], [6.557, 0.323, 5.665], [7.849, 10.387, 6.596], [6.704, 9.18, 11.93], [0.48, 8.975, 11.929], [1.267, 0.123, 5.47], [0.56, 2.929, 8.994], [5.297, 0.058, 7.954], [2.272, 2.344, 8.813], [1.971, 1.234, 7.684], [5.749, 4.013, 7.179], [7.004, 6.656, 6.384], [9.582, 8.266, 11.432], [9.984, 2.52, 24.143], [6.862, 0.739, 20.827], [1.468, 8.8, 18.536], [1.496, 7.446, 17.149], [10.275, 3.889, 20.107], [3.586, 4.268, 24.57], [2.143, 7.767, 23.048], [4.734, 6.017, 24.136], [0.496, 5.925, 20.466], [7.488, 4.346, 20.981], [1.548, 5.986, 18.812], [9.982, 6.019, 24.152], [5.984, 6.018, 22.551], [6.026, 0.766, 24.517], [1.232, 2.528, 20.331], [4.922, 4.251, 20.294], [8.834, 7.77, 24.578], [2.047, 3.88, 15.458], [8.837, 0.776, 24.578], [2.166, 0.67, 20.915], [8.835, 4.268, 24.573], [4.733, 9.514, 24.142], [0.849, 9.524, 20.262], [0.733, 9.512, 22.566], [8.068, 2.484, 18.932], [8.915, 4.367, 18.629], [0.666, 5.387, 13.557], [0.777, 4.27, 24.516], [6.809, 4.64, 18.65], [2.734, 8.655, 16.016], [7.015, 7.516, 18.411], [3.261, 9.516, 22.754], [9.28, 6.155, 19.447], [4.873, 1.608, 19.315], [3.938, 2.138, 17.592], [8.513, 2.52, 22.754], [0.777, 0.769, 24.516], [7.399, 7.769, 23.045], [3.172, 0.812, 16.37], [3.586, 7.767, 24.569], [9.984, 9.518, 24.153], [3.328, 4.944, 19.046], [8.512, 9.521, 22.767], [3.258, 6.017, 22.753], [6.366, 5.972, 20.251], [0.74, 2.518, 22.561], [5.834, 2.155, 16.753], [9.467, 9.117, 20.031], [0.732, 6.022, 22.564], [3.264, 2.516, 22.76], [6.027, 4.274, 24.517], [6.44, 2.854, 20.141], [3.586, 0.765, 24.573], [7.582, 9.065, 19.54], [2.113, 4.446, 20.885], [0.109, 5.826, 16.519], [7.868, 10.393, 18.01], [7.4, 0.77, 23.05], [7.154, 7.69, 20.995], [8.511, 6.02, 22.763], [6.026, 7.764, 24.512], [9.434, 1.235, 17.887], [7.397, 4.27, 23.044], [6.274, 4.232, 16.623], [4.732, 2.517, 24.149], [0.116, 1.046, 19.475], [5.986, 2.524, 22.566], [5.16, 9.638, 16.011], [0.776, 7.769, 24.526], [5.987, 9.513, 22.559], [2.148, 4.267, 23.044], [2.149, 0.766, 23.046], [1.558, 7.726, 20.966], [4.938, 7.576, 17.481], [2.696, 4.861, 13.742], [7.994, 9.152, 15.401], [8.031, 6.423, 14.276], [5.544, 8.278, 12.708], [4.367, 4.095, 17.462], [8.621, 1.25, 15.705], [6.361, 3.905, 14.652], [10.342, 8.156, 15.865], [2.484, 2.942, 18.795], [0.228, 10.673, 16.741], [6.8, 0.351, 16.21], [8.428, 7.037, 16.099], [8.292, 4.677, 16.613], [4.853, 10.586, 20.795], [3.262, 6.378, 17.179], [3.536, 10.143, 13.998], [4.641, 6.568, 19.338], [0.021, 4.064, 15.563], [6.96, 4.881, 13.074], [9.831, 10.078, 15.077], [5.378, 9.327, 19.422]]}, "run_times": ["melt and quench of 2 cells with the learned potential PET-MAD, 64 runs (167 atoms): 2,156 to 4,934 s each on 4 vCPUs (AMD EPYC, Intel Xeon).", "r²SCAN relaxation, 125 runs (167 atoms): 555 to 2,486 s each on 16 vCPUs (AMD EPYC, Intel Xeon).", "HSE06 single point, 4 runs (167 atoms): 668 to 1,699 s each on 16 vCPUs (AMD EPYC, Intel Xeon)."]}